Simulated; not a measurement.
{"formula": "BaSb2Se4", "space_group": "P2_1/c", "property": "point defect", "of": {"defect": "K on Ba's site", "site": ["Ba", "4e", 0.1572, 0.1913, 0.1053]}, "method": {"name": "DD-RSH-CAM supercell at one k-point, with the atoms held where r²SCAN+rVV10 left them after a search in PBEsol, and corrected for its size", "program": "VASP 6.6.1, with our DFT code for the band gap and the permittivities, and pydefect 0.10.1 for the correction", "known_error": "Four deep acceptors' levels were 0.4 to 1.2 eV deeper than measured."}, "notes": ["This K has no valence electron left to give once the defect's charge is −1, so at +1 the further holes are on the host's atoms. Only the nearest neighbours are listed, so longer bonds may be left out.", "The remaining notes are on the crystal's structure and ground state.", "The gap in r²SCAN+rVV10 is typically 20 to 30% too narrow, by our tests."], "caution": "Some of these results are doubtful; see the notes after them.", "structure": {"cell": {"a": 8.572, "b": 20.863, "c": 12.495, "beta": 132.21}, "sites": [["Ba", "4e", 0.1572, 0.1913, 0.1053], ["Ba", "4e", 0.3378, 0.7039, 0.8951], ["Sb", "4e", 0.0106, 0.5058, 0.3551], ["Sb", "4e", 0.1611, 0.6224, 0.1422], ["Sb", "4e", 0.3773, 0.1108, 0.882], ["Sb", "4e", 0.3956, 0.0347, 0.5936], ["Se", "4e", 0.0168, 0.0362, 0.6654], ["Se", "4e", 0.1906, 0.6454, 0.3595], ["Se", "4e", 0.2017, 0.2172, 0.8564], ["Se", "4e", 0.2321, 0.1553, 0.5717], ["Se", "4e", 0.2343, 0.5879, 0.6787], ["Se", "4e", 0.3174, 0.7301, 0.1461], ["Se", "4e", 0.3643, 0.0584, 0.0695], ["Se", "4e", 0.3978, 0.0758, 0.3967]], "relaxed_in": "r²SCAN+rVV10", "starting_structure": "a measured one from the Crystallography Open Database"}, "values": {"host_band_gap_eV": 1.74, "stable_charges": null, "transition_levels": [{"charges": "+1/-1", "above_valence_band_eV": null, "below_conduction_band_eV": null}]}, "ground_state": {"method": "r²SCAN+rVV10", "program": "our DFT code", "energy_above_hull_meV_per_atom": 0, "magnetic_order": "none"}, "notes_on_the_results": {"notes": ["Charges from +1 to −1 were calculated, in a supercell of 112 atoms whose images lie 12.5 Å apart. There, at one mean-value k-point, away from Γ, VASP relaxed ten defect structures with PBEsol, and then, with r²SCAN+rVV10, the best at each charge that the defect held. A relaxation stops, often at its first step in the second functional, once it is predicted to gain under 4 meV more in the first or 8 meV in the second, and that gain is counted. One that runs out of steps may have up to 50 meV left. The size correction (after Kumagai and Oba) uses a static permittivity of 17 to 50 by axis. Of two sites it is on the one that is lowest at a charge of −1, by 0.12 eV in PBEsol. Its other charges were started only there, and on another site its levels may differ.", "VASP then ran DD-RSH-CAM on two of the defect's structures and on the perfect cell, with the atoms held. Those are the states that were stable in r²SCAN or might become so, and the hybrid hasn't tested any other charge. The valence-band top is the perfect cell's highest level, moved by r²SCAN's step from its k-point to the true top, and the gap of 1.7 eV is DD-RSH-CAM's by our DFT code. These values leave out spin–orbit coupling, which narrows the ground state's gap by 0.07 eV. DD-RSH-CAM's share of exact exchange falls from 100% at short range to 10% at long range, which is the inverse of the crystal's electronic permittivity, and is half way between at 0.4 Å.", "The study in r²SCAN has these doubts. At a charge of +1, but for the move of the valence-band top to HSE06's, holes are bound hardly more deeply than in the perfect crystal, if at all, and may lie on the host. So that charge isn't counted. Whether a charge more positive than −1 is stable isn't known, since that turns on an energy that this method can't give. The hybrid ran only on its structures, so a level beside a charge of +1 isn't settled here either.", "As the Fermi level rises through the gap, the defect's charge seems to go from +1 to −1. (+1/−1) isn't settled, and came out 0.18 eV above the valence-band top and 1.56 eV below the conduction-band bottom. It takes more than one electron at once (negative U), and there the charge 0 lies 0.15 eV higher by a hydrogen-like estimate.", "Counting from the valence-band top, the study from r²SCAN+rVV10's energies, in HSE06's gap of 1.6 eV, has (+1/−1) at 0.07 eV. That puts (+1/−1) 1.58 eV below HSE06's conduction-band bottom. Not all of that study's levels are settled.", "At a charge of −1, it has 9 Se at 3.38 to 3.61 Å, where Ba had 9 Se at 3.34 to 3.64 Å. At a charge of +1, it has 9 Se at 3.27 to 3.65 Å, where Ba had 9 Se at 3.34 to 3.64 Å, and two Se have formed a bond of 2.49 Å."]}, "run_times": {"this_property": ["Our DFT code, r²SCAN DFPT permittivity and Born charges with their ground state (56 atoms, 12 k-points, further k-points of its own for the field's response): 9.8 min on 16 vCPUs (Intel Xeon).", "Our DFT code, RPA@r²SCAN dielectric matrix at one q-point with its ground state (56 atoms, 1 k-point, 6,904 empty bands, 100 eV screening cutoff): 32 min on 16 vCPUs (Intel Xeon).", "Our DFT code, DD-RSH-CAM single point (56 atoms, 4 k-points): 27 min on 32 vCPUs (Intel Xeon).", "Our DFT code, DD-RSH-CAM's screened stand-in single point with band energies (56 atoms, 4 k-points, bands at 3 k-points): 91 min on 32 vCPUs (Intel Xeon).", "Our DFT code, r²SCAN single point, 2 runs (56 atoms): 21 s (8 k-points) and 43 s (24 k-points) on 16 vCPUs (AMD EPYC).", "Our DFT code, r²SCAN single point with band energies, 6 runs (56 atoms, 8 k-points): from 32 s (bands at 11 k-points) to 1.9 min (bands at 53 k-points) on 16 vCPUs (AMD EPYC), summing to 7.0 min.", "Our DFT code, r²SCAN single point with band energies (56 atoms, 16 k-points, bands at 4 k-points): 3.2 min on 4 vCPUs (Intel Xeon).", "Our DFT code, HSE06 single point with band energies (56 atoms, 4 k-points, bands at 3 k-points): 95 min on 32 vCPUs (Intel Xeon).", "Our DFT code, r²SCAN DFPT Γ-point phonons, permittivity and Born charges with their ground state (56 atoms, 12 k-points, further k-points of its own for the field's response): 17 min on 16 vCPUs (AMD EPYC).", "Our DFT code, r²SCAN DFPT Γ-point phonons with their ground state (56 atoms, 36 k-points): 32 s on one H100 GPU.", "pydefect, finite-size charge corrections, 17 runs: 2 to 7 s each on 4 vCPUs (AMD EPYC), summing to 56 s.", "Its runs, timed or not, include those on the perfect crystal, and the semilocal search for the defect's structures."]}}